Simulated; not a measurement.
{"formula": "BaNi2Cu", "space_group": "R3m", "property": "relaxed structure and formation energy", "method": {"name": "r²SCAN", "program": "dft", "known_error": "On magnetic metals in our tests, it missed measured formation enthalpies by 0.08 eV per atom and volumes by 2% on average. Its competing phases and elements may have used any of our builds. Put on one zero, their energies agreed within 0.13 meV per atom in nine of ten, but about one magnetic run in fifty ended in another state."}, "notes": ["A learned potential took the relaxation's first steps, and DFT finished it. No distortion of lower symmetry was looked for, except any that an order of spins or orbitals brings, so the crystal may be unstable against one.", "The hull is built from a list of measured and predicted phases of these elements, in the same method. Most of those were relaxed by a learned potential and then loosely by DFT, which in a few left the potential's cell as it was.", "In our tests the cohesive energies of 22 transition metals missed by 0.4 eV per atom on average, and a compound carries its elements' errors in proportion.", "The states at the Fermi level are averaged over about 0.1 eV.", "A label such as Ni1 counts that element's sites, in the structure's order.", "The formation energy is relative to bcc Ba, ferromagnetic fcc Ni and fcc Cu."], "caution": "Some of these results are doubtful; see the notes after them.", "structure": {"cell": {"a": 4.133, "c": 16.121}, "sites": [["Ba", "3a", 0, 0, 0], ["Ni", "3a", 0, 0, 0.1816], ["Ni", "3a", 0, 0, 0.5046], ["Cu", "3a", 0, 0, 0.8162]], "relaxed_in": "r²SCAN", "before_relaxation": {"source": "a calculated one from the Alexandria database", "space_group": "R3m", "cell": {"a": 4.18, "c": 16.26}, "sites": [["Ba", "3a", 0, 0, 0], ["Ni", "3a", 0, 0, 0.1842], ["Ni", "3a", 0, 0, 0.5047], ["Cu", "3a", 0, 0, 0.8146]]}}, "values": {"formation_energy_eV_per_atom": 0.009, "energy_above_hull_meV_per_atom": 29, "cohesive_energy_eV_per_atom": 3.8, "band_gap_eV": 0.0, "states_at_fermi_level_per_eV_per_atom": 0.59, "unenhanced_sommerfeld_coefficient_mJ_per_K2_per_mol_of_atoms": 1.4, "density_g_per_cm3": 6.65, "volume_Å3_per_atom": 19.87, "magnetic_order": "ferromagnetic", "kind_of_order_is_decided_in_this_method": false, "net_moment_μB_per_formula_unit": 0.57, "dimensions_of_bonding": 3, "is_polar": true, "nearest_neighbours_Å": {"Ni–Ni": 2.39, "Ni–Cu": 2.41, "Ba–Ni": 2.93}, "neighbours": {"Ba": "10 Ni (1 at 2.93 and 9 at 3.42 to 3.65 Å) and 4 Cu (1 at 2.96 and 3 at 3.39 Å)", "Ni1": "3 Ni at 2.39 Å, 3 Cu at 2.44 Å and 4 Ba (1 at 2.93 and 3 at 3.42 Å)", "Ni2": "3 Ni at 2.39 Å, 3 Cu at 2.41 Å and 6 Ba (3 at 3.54 and 3 at 3.65 Å)", "Cu": "6 Ni (3 at 2.41 and 3 at 2.44 Å) and 4 Ba (1 at 2.96 and 3 at 3.39 Å)"}, "lowest_mixture_of_other_formulas": [{"formula": "BaCu", "space_group": "P6_3/mmc", "share_of_atoms": 0.5, "formation_energy_eV_per_atom": -0.039, "structure_is_from": "the Materials Project"}, {"formula": "Ni", "share_of_atoms": 0.5}], "energy_above_that_mixture_meV_per_atom": 29}, "notes_on_the_results": {"notes": ["Another structure of this formula, one from Alexandria in space group R-3m, lies 11 meV per atom below the crystal. That structure has a formation energy of −0.001 eV per atom and 19.8 Å³ per atom, and is listed with 4 atoms in its primitive cell. On its own mesh of k-points, that structure's gap is zero in r²SCAN.", "The magnetic order is undecided, since the lowest states are too close to rank with confidence. DFT often gives a metal weak moments that the real one lacks, so this one's may not be real."]}, "run_times": {"relaxation_and_ground_state": ["The learned potential PET-OMat, first guess at the structure, which DFT may not use (4 atoms): 7 s on 4 vCPUs (AMD EPYC).", "r²SCAN single point, 6 runs: from 7 s (4 atoms, 500 k-points, light settings) to 29 s (8 atoms, 392 k-points, spin-polarised, light settings) on 4 vCPUs (AMD EPYC), summing to 1.7 min.", "r²SCAN single point (8 atoms, 1,728 k-points, spin-polarised): 33 s on 16 vCPUs (AMD EPYC).", "r²SCAN relaxation (4 atoms, 500 k-points, spin-polarised, 6 steps): 33 s on 4 vCPUs (AMD EPYC).", "r²SCAN relaxation, 2 runs (4 atoms, spin-polarised, 5 steps): 35 s (2,560 k-points) and 44 s (3,456 k-points) on 16 vCPUs (AMD EPYC).", "r²SCAN single point (4 atoms, 500 k-points, spin-polarised, light settings): 34 s on 4 vCPUs (AMD EPYC).", "r²SCAN single point, 5 runs (spin-polarised, light settings): from 31 s (8 atoms, 250 k-points) to 2.0 min (16 atoms, 196 k-points) on 16 vCPUs (AMD EPYC), summing to 6.1 min.", "r²SCAN single point with band energies (4 atoms, 3,456 k-points, bands at 264 k-points, spin-polarised): 35 s on 16 vCPUs (AMD EPYC).", "Together these used 2.5 vCPU-hours."]}}